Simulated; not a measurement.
{"formula": "KSbSe2", "space_group": "P-1", "property": "electronic permittivity and Born charges", "method": {"name": "HSE06 perturbation theory, with the ions held, on the structure from r²SCAN+rVV10", "program": "dft", "known_error": "In our tests of HSE06 on 19 crystals without moments, the electronic permittivity was typically 2% from the measured one, and at worst 35% too low."}, "notes": ["Those differ slightly, which adds to the error of any difference between the runs, and can by itself fail a check.", "The indices and the reflectance, at normal incidence, hold well below the gap and above the vibrations, and the polarisability is by Clausius and Mossotti's relation. A single permittivity is a mean over directions, and the single index and the reflectance follow from the mean electronic permittivity. The principal indices are listed lowest first, and the birefringence is their spread.", "Tensors have x along a and y in the plane of a and b, and a Born tensor is that of the atom at its site's listed position, with a row for each direction of the field. An element's sites are numbered in the structure's order.", "The structure's stability wasn't tested in HSE06.", "The values leave out spin–orbit coupling.", "The remaining notes are on the crystal's structure and ground state.", "The gap in r²SCAN+rVV10 is typically 20 to 30% too narrow, by our tests."], "values": {"electronic_permittivity": 6.43, "refractive_index": 2.54, "principal_refractive_indices": [2.285, 2.309, 2.955], "birefringence": 0.67, "reflectance_below_the_gap": 0.189, "electronic_polarisability_Å3_per_formula_unit": 18.6, "electronic_permittivity_tensor": [[5.47, -0.21, 0.82], [-0.21, 5.41, -0.59], [0.82, -0.59, 8.4]], "born_charges_e": [{"site": "K1", "mean": 1.38, "tensor": [[1.4, 0.13, -0.05], [0.1, 1.41, 0.01], [-0.18, -0.03, 1.31]]}, {"site": "K2", "mean": 1.34, "tensor": [[1.21, -0.02, -0.09], [0.07, 1.32, -0.05], [-0.07, -0.03, 1.5]]}, {"site": "Sb1", "mean": 2.83, "tensor": [[1.67, 0.64, 0.91], [0.4, 1.18, -0.09], [0.81, 0.7, 5.63]]}, {"site": "Sb2", "mean": 2.81, "tensor": [[1.83, -0.94, 0.7], [-0.7, 2.3, -1.1], [0.87, -1.89, 4.31]]}, {"site": "Se1", "mean": -2.08, "tensor": [[-0.82, -0.56, -0.47], [-0.11, -1.96, 0.1], [0.08, -0.76, -3.45]]}, {"site": "Se2", "mean": -2.17, "tensor": [[-2.09, 0.05, -0.44], [0.45, -0.95, 0.16], [-0.78, 0.19, -3.48]]}, {"site": "Se3", "mean": -1.88, "tensor": [[-0.83, 0.75, -0.21], [0.11, -2.07, 0.37], [-0.02, 1.26, -2.73]]}, {"site": "Se4", "mean": -2.23, "tensor": [[-2.36, -0.06, -0.35], [-0.32, -1.24, 0.59], [-0.71, 0.55, -3.1]]}]}, "structure": {"cell": {"a": 6.435, "b": 6.435, "c": 12.427, "alpha": 99.34, "beta": 99.13, "gamma": 103.32}, "sites": [["K", "2i", 0.063, 0.3236, 0.1538], ["K", "2i", 0.4125, 0.7244, 0.5868], ["Sb", "2i", 0.0772, 0.1989, 0.65], ["Sb", "2i", 0.4897, 0.7742, 0.087], ["Se", "2i", 0.0681, 0.216, 0.4066], ["Se", "2i", 0.1009, 0.2142, 0.8796], ["Se", "2i", 0.4757, 0.8155, 0.8628], ["Se", "2i", 0.493, 0.2524, 0.6753]], "relaxed_in": "r²SCAN+rVV10", "starting_structure": "a measured one from the Crystallography Open Database"}, "ground_state": {"method": "r²SCAN+rVV10", "program": "dft", "energy_above_hull_meV_per_atom": 0, "magnetic_order": "none"}, "notes_on_the_results": {"notes": ["The field's first k-mesh was too coarse, so HSE06's response is from a finer one."]}, "run_times": {"this_property": ["HSE06 single point (16 atoms, 12 k-points): 26 s on 16 vCPUs (Intel Xeon).", "HSE06 DFPT permittivity and Born charges with their ground state (16 atoms, 12 k-points): 7.5 min on 32 vCPUs (AMD EPYC).", "r²SCAN DFPT permittivity and Born charges with their ground state (16 atoms, 12 k-points): 79 s on 16 vCPUs (AMD EPYC).", "r²SCAN DFPT permittivity and Born charges with their ground state (16 atoms, 36 k-points, further k-points of its own for the field's response): 8.1 min on 4 vCPUs (Intel Xeon Platinum 8259CL).", "HSE06 DFPT permittivity and Born charges with their ground state (16 atoms, 50 k-points, further k-points of its own for the field's response): 4.7 min on 32 vCPUs (AMD EPYC).", "Together these used 7.5 vCPU-hours."]}}